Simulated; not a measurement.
{"formula": "AgAu6Zn2", "space_group": "C2/m", "property": "orbital make-up of the electronic states", "method": {"name": "r²SCAN, with Löwdin's projections of the states", "program": "our DFT code", "known_error": "In our tests on 61 crystals, our DFT code and VASP agreed within 0.05 eV on a centre and 1 point on a share nine times in ten, but another choice of orbitals often changes a share by 10 to 60% of itself, and typically moves a centre by 0.1 eV, or by 0.3 for an early metal's d and 0.7 for a metal's p."}, "notes": ["Our DFT code projects the states on free atoms' orbitals, made orthogonal by Löwdin's method, and our own script averages over energy, so counts and shares are approximate.", "A shell's centre is the mean energy of the middle 80% of its filled states, over all its element's atoms, and its marks are the means around their 10% and 90% points. Its count includes its share of the bonds, so a formally empty shell has one too.", "In our tests against measurement (in arXiv:1505.05245 and arXiv:2007.11150), r²SCAN put the d states of Zn and Cd 1.6 to 3.2 eV too high.", "Energies are from the Fermi level, and states are counted down to −12 eV, or −17 for Zn 3d. A shell may have gaps between its marks, so its centre is a mean and needn't be a level. Weight in a distant band can pull a mark far out, and the centre too.", "Densities of states are of both spins, and are converged to about 5%, except beside narrow peaks and in dips. Those at the Fermi level are averaged over about 0.1 eV, so beside a steep edge they take in its tail.", "These states are calculated without spin–orbit coupling, which would split Au 5d."], "caution": "Some of these results are doubtful; see the notes after them.", "values": {"filled_shells": {"Ag 4d": {"electrons_per_atom": 9.9, "centre_eV": -4.87, "lower_mark_eV": -6.5, "upper_mark_eV": -3.1}, "Au 5d": {"electrons_per_atom": 9.8, "centre_eV": -4.6, "lower_mark_eV": -6.5, "upper_mark_eV": -2.8}, "Zn 3d": {"electrons_per_atom": 10.0, "centre_eV": -7.72, "lower_mark_eV": -7.9, "upper_mark_eV": -6.7}}, "states_at_the_fermi_level_per_eV_per_atom": 0.26, "mean_states_per_eV_per_atom_in_ranges_from_the_fermi_level": {"−1.5 to 0 eV": 0.28, "−0.3 to 0 eV": 0.27, "0 to 0.3 eV": 0.25, "0 to 1.5 eV": 0.24}, "shares_at_the_fermi_level_percent": {"Au 5d": 18, "Ag 4d": 2, "the rest": 80}, "states_at_the_fermi_level_per_eV_per_atom_of_its_element": {"Ag 4d": 0.049, "Au 5d": 0.071, "Zn 3d": 0.005}}, "structure": {"cell": {"a": 9.022, "b": 4.27, "c": 8.435, "beta": 111.65}, "sites": [["Ag", "2a", 0, 0, 0], ["Au", "4i", 0.0122, 0, 0.6735], ["Au", "4i", 0.3444, 0, 0.0945], ["Au", "4i", 0.3252, 0, 0.4357], ["Zn", "4i", 0.3322, 0, 0.7644]], "relaxed_in": "r²SCAN", "starting_structure": "a calculated one from the Alexandria database"}, "ground_state": {"method": "r²SCAN", "program": "our DFT code", "energy_above_hull_meV_per_atom": 26, "magnetic_order": "none"}, "notes_on_the_results": {"notes": ["Within 1.5 eV of the Fermi level the density of states, per eV and atom and averaged over about 0.1 eV, is highest (0.30) at the lower end of that range. Within 1.5 eV of the Fermi level it is lowest (0.22) at +1.20 eV.", "The rest of the states lies in shells that aren't named, such as most elements' outer s, or in no orbital, as between the atoms. At the Fermi level it is so large that the named shells are a poor description. Most metals' empty p shells aren't projected on, so their neighbours' counts and shares take in part of that weight."]}, "run_times": {"this_property": ["Our DFT code, r²SCAN single point with density of states (9 atoms, 9×9×9 k-mesh, 17×17×17 k-mesh for the density of states): 78 s on 16 vCPUs (AMD EPYC)."]}}